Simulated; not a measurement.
{"material": "amorphous SiO₂/largely crystalline HfO₂ with an oxide layer of 75% Ga and 25% Al", "family": "dipole layers between amorphous silica and largely crystalline hafnia", "design": {"dopant": "Al", "codopant": "Ga", "share": 75}, "added_cations_1e14_per_cm2": {"Al": 1.81, "Ga": 5.44}, "method": "Learned potentials made this structure. NEP89 quenched the two films, and PET-MAD relaxed them, and then, with every mass set to 25 u, melted the middle of the stack at 5000 K, held it at 3200 K for 4.5 ps, cooled it to 1400 K in 9 ps and then to 100 K, and relaxed it. r²SCAN at 500 eV (PAW, Γ point, dipole correction) then relaxed it for up to 12 steps, towards 0.12 eV/Å. Atoms tagged 0 stayed where the potentials put them, and those tagged 2 moved as one body. The undoped stacks' and crystalline oxides' values were calculated beforehand in the DFT code, with the same PAW files. A threshold shift is the vacuum step of a blank, which is the same stack with a layer of HfO₂, less this stack's.", "check_against_measurements": "This method missed its check: for six elements, differences between mean shifts were 0.32 V off, where 0.25 was allowed and predicting no change gives 0.44. That supports a large change's direction, and not its size. The other quantities are unchecked. Measured with Al alone, in other stacks: +40 mV for each 10¹⁴/cm² (Suarez-Segovia et al., IEEE Electron Device Letters), and +0.12 V for 0.56 nm of its oxide (Zheng et al., IEEE Transactions on Electron Devices, 2022). No measured shift was compared for Ga.", "limits": "There is no silicon channel, gate metal or fixed charge, and the layer was put at the interface by hand. The potentials have no explicit long-range electrostatics. PET-MAD's energies favour large dipoles more than r²SCAN's do, so it probably exaggerates differences between layers. The slab's free faces can set its gap. The melt's height is fixed by an assumed volume for each oxide, which the added thickness mostly repeats.", "note": "This is one small glass. Its step scatters from glass to glass by 0.6 to 1.2 V, depending on the layer, so only the mean of many is a prediction. A state's shares are as the DFT code divides it among the atoms, and another division would give other shares.", "zero_of_the_shifts": "The blank only adds HfO₂ to HfO₂, which should shift nothing, yet its vacuum step lies 0.26 ± 0.05 V from that of the stack with no layer, for an unknown cause. So the zero of these shifts is unsure by about that much, and those from the blank were mostly more negative than the measured ones.", "threshold_shift_of_all_cells_V": {"mean": 0.098, "standard_error": 0.073, "cells": 128, "mean_from_the_stack_with_no_layer": 0.363}, "r2SCAN": {"vacuum_step_hafnia_less_silica_eV": -1.719, "slab_gap_eV": 4.021, "highest_filled_state_shares": {"O": 0.95, "Si": 0.04, "Hf": 0.0, "Al": 0.0, "Ga": 0.02}, "lowest_empty_state_shares": {"O": 0.5, "Si": 0.04, "Hf": 0.13, "Al": 0.0, "Ga": 0.33}, "threshold_shift_V": 0.712, "largest_force_left_eV_per_angstrom": 0.097, "dopants": {"Al": {"effective_coordination_number": 4.3, "oxygen_bond_angstrom": 1.801, "share_of_its_oxygens_on_Si": 0.25, "share_of_its_oxygens_on_Hf": 0.88}, "Ga": {"effective_coordination_number": 3.73, "oxygen_bond_angstrom": 1.855, "share_of_its_oxygens_on_Si": 0.63, "share_of_its_oxygens_on_Hf": 0.42}}, "Si_O_Si_bridges": 39, "oxygens_on_one_Si": 18, "O_O_bonds": 0}, "structure_from_the_learned_potentials": {"cell_angstrom": [10.5, 10.5, 28.0], "elements": "O Si O Si O O O O O O Si O Si O O O O Si O Si O O O Si O O Si O O O O Si Si Si O O Si O Si O O O O O O O Si Si Si O Si O Si Si O Si O O O O Si O Si Si O O O O O O Si O O Hf O O Hf Hf Hf Hf O Hf O O Hf O Hf Hf Hf Hf O Hf O O O Hf O O Hf Hf O O O O O O O O O O O Hf Hf O O O O O Hf O Hf Hf O Hf Hf O O O Hf O O O O O O O Hf O O O O O O O Al Ga Ga Ga O O Al O O O O Ga Ga O O O Ga O O O", "tags": "01110011101001001010010001100110000011100011000111010000011110111111101121121222211212222111122112211222212212121121222121121112222112111112121111111111111111111111", "positions_angstrom": [[3.092, 1.121, 7.449], [2.103, 10.481, 11.155], [4.909, 6.238, 10.011], [8.438, 8.081, 10.37], [2.183, 6.984, 5.658], [3.866, 6.94, 7.698], [1.79, 2.47, 9.28], [9.878, 8.172, 9.629], [3.962, 3.239, 10.61], [9.058, 6.115, 8.367], [5.056, 0.644, 12.246], [5.565, 9.463, 7.29], [1.804, 0.98, 8.414], [0.119, 5.736, 10.353], [3.583, 2.873, 5.635], [0.832, 9.074, 6.296], [8.761, 3.89, 10.392], [8.568, 6.41, 6.856], [2.011, 10.321, 9.518], [7.041, 9.083, 7.852], [3.903, 4.361, 7.932], [9.733, 5.698, 15.654], [1.005, 6.893, 7.969], [4.42, 4.039, 6.418], [9.868, 6.897, 5.967], [5.394, 9.365, 15.823], [5.496, 3.306, 11.082], [9.535, 0.22, 5.288], [8.294, 2.97, 7.917], [1.692, 3.636, 11.85], [5.843, 7.351, 12.317], [8.001, 0.454, 5.821], [0.483, 0.132, 6.023], [3.167, 1.306, 5.844], [6.786, 10.088, 5.083], [8.024, 4.979, 6.234], [1.332, 8.704, 13.415], [5.958, 4.695, 11.764], [6.209, 10.378, 14.805], [7.524, 7.674, 7.098], [7.779, 2.079, 5.642], [0.487, 0.898, 7.47], [7.267, 8.709, 9.416], [9.616, 4.781, 12.643], [7.997, 10.326, 7.35], [5.934, 3.531, 6.624], [3.774, 6.914, 6.054], [7.995, 2.752, 9.511], [2.427, 3.636, 10.268], [3.63, 0.429, 11.548], [7.532, 3.424, 6.566], [3.677, 5.797, 12.46], [3.947, 5.738, 8.805], [5.308, 9.598, 5.694], [4.627, 8.132, 5.342], [0.841, 7.464, 6.445], [4.285, 0.281, 5.276], [8.412, 1.278, 9.982], [5.624, 2.16, 12.208], [0.986, 1.024, 11.58], [9.263, 5.227, 11.124], [4.343, 5.45, 5.59], [10.388, 6.714, 9.098], [5.074, 6.077, 11.691], [6.405, 2.991, 9.778], [0.801, 7.21, 13.294], [2.582, 5.174, 9.685], [1.783, 9.09, 11.896], [8.464, 9.003, 11.714], [1.712, 0.873, 5.211], [8.144, 6.241, 15.566], [4.927, 0.25, 13.858], [3.624, 3.146, 20.91], [6.217, 8.531, 17.749], [2.428, 3.347, 17.009], [8.825, 8.393, 22.865], [9.457, 0.511, 14.586], [10.122, 3.142, 22.493], [2.21, 8.394, 21.392], [4.874, 3.142, 22.495], [6.345, 10.142, 21.103], [6.685, 1.362, 17.508], [5.053, 2.945, 17.229], [8.874, 6.641, 20.907], [9.336, 10.255, 18.599], [8.824, 1.395, 22.865], [10.121, 6.641, 22.493], [10.123, 10.141, 22.494], [7.459, 1.392, 21.389], [0.93, 4.888, 16.708], [7.839, 1.368, 19.224], [3.554, 3.367, 18.823], [4.87, 4.876, 18.988], [8.874, 10.141, 20.908], [3.576, 8.395, 22.868], [6.325, 4.77, 17.523], [3.04, 0.855, 16.182], [3.575, 4.899, 22.869], [2.209, 4.895, 21.393], [3.717, 6.665, 18.72], [10.184, 8.267, 18.314], [0.766, 4.892, 22.915], [3.575, 1.395, 22.868], [8.825, 4.894, 22.866], [1.096, 6.644, 21.104], [7.488, 9.674, 14.118], [8.875, 3.142, 20.907], [6.018, 8.391, 22.913], [2.679, 1.494, 19.109], [6.347, 3.142, 21.104], [2.382, 4.886, 19.27], [4.873, 10.141, 22.494], [1.116, 1.47, 17.24], [7.624, 8.298, 19.283], [6.017, 1.392, 22.916], [7.638, 5.031, 19.154], [1.096, 3.142, 21.106], [1.096, 10.144, 21.105], [7.46, 4.892, 21.39], [6.851, 1.191, 15.495], [2.208, 1.394, 21.393], [8.95, 6.74, 18.806], [2.332, 8.227, 19.358], [7.459, 8.393, 21.39], [3.428, 10.026, 18.789], [5.318, 6.671, 17.361], [7.911, 7.063, 17.012], [3.624, 10.143, 20.909], [4.872, 6.641, 22.493], [6.345, 6.642, 21.102], [3.625, 6.645, 20.909], [10.421, 3.14, 17.067], [10.363, 1.528, 18.967], [0.767, 8.392, 22.917], [0.068, 9.589, 13.993], [7.675, 10.026, 17.421], [9.197, 3.248, 18.724], [4.829, 8.379, 19.166], [9.898, 0.484, 16.62], [0.767, 1.392, 22.917], [7.669, 3.165, 17.442], [6.017, 4.891, 22.915], [5.206, 0.201, 18.172], [1.317, 10.102, 18.018], [1.443, 8.298, 17.789], [10.494, 5.774, 13.888], [8.002, 0.426, 11.519], [7.322, 8.122, 13.005], [3.176, 8.778, 17.111], [10.142, 5.159, 18.436], [3.544, 9.664, 15.615], [8.968, 1.386, 12.779], [1.894, 6.577, 17.342], [7.013, 5.115, 15.671], [8.208, 7.052, 14.196], [3.731, 2.555, 15.79], [2.792, 4.471, 13.322], [3.867, 3.33, 14.24], [2.568, 8.969, 14.413], [8.262, 6.558, 11.0], [0.324, 2.303, 12.621], [6.276, 10.295, 11.657], [1.458, 4.846, 14.652], [0.348, 1.948, 14.439]]}, "structure_after_r2SCAN": {"cell_angstrom": [10.5, 10.5, 28.0], "elements": "O Si O Si O O O O O O Si O Si O O O O Si O Si O O O Si O O Si O O O O Si Si Si O O Si O Si O O O O O O O Si Si Si O Si O Si Si O Si O O O O Si O Si Si O O O O O O Si O O Hf O O Hf Hf Hf Hf O Hf O O Hf O Hf Hf Hf Hf O Hf O O O Hf O O Hf Hf O O O O O O O O O O O Hf Hf O O O O O Hf O Hf Hf O Hf Hf O O O Hf O O O O O O O Hf O O O O O O O Al Ga Ga Ga O O Al O O O O Ga Ga O O O Ga O O O", "tags": "01110011101001001010010001100110000011100011000111010000011110111111101121121222211212222111122112211222212212121121222121121112222112111112121111111111111111111111", "positions_angstrom": [[3.092, 1.121, 7.449], [2.192, 10.357, 11.033], [4.926, 6.225, 9.988], [8.481, 8.105, 10.326], [2.183, 6.984, 5.658], [3.866, 6.94, 7.698], [1.776, 2.44, 9.299], [9.918, 8.172, 9.603], [3.921, 3.244, 10.648], [9.058, 6.115, 8.367], [5.093, 0.58, 12.021], [5.565, 9.463, 7.29], [1.804, 0.98, 8.414], [0.088, 5.715, 10.352], [3.583, 2.873, 5.635], [0.832, 9.074, 6.296], [8.67, 3.946, 10.358], [8.568, 6.41, 6.856], [1.947, 10.251, 9.426], [7.041, 9.083, 7.852], [3.903, 4.361, 7.932], [9.661, 5.78, 15.553], [1.005, 6.893, 7.969], [4.42, 4.039, 6.418], [9.868, 6.897, 5.967], [5.34, 9.323, 15.572], [5.469, 3.309, 11.065], [9.535, 0.22, 5.288], [8.294, 2.97, 7.917], [1.608, 3.618, 11.807], [5.792, 7.381, 12.27], [8.001, 0.454, 5.821], [0.483, 0.132, 6.023], [3.167, 1.306, 5.844], [6.786, 10.088, 5.083], [8.024, 4.979, 6.234], [1.419, 8.5, 13.174], [5.911, 4.691, 11.775], [6.099, 10.393, 14.596], [7.524, 7.674, 7.098], [7.779, 2.079, 5.642], [0.487, 0.898, 7.47], [7.289, 8.722, 9.409], [9.494, 4.78, 12.627], [7.997, 10.326, 7.35], [5.934, 3.531, 6.624], [3.774, 6.914, 6.054], [7.949, 2.794, 9.486], [2.4, 3.63, 10.254], [3.741, 0.326, 11.221], [7.532, 3.424, 6.566], [3.625, 5.859, 12.394], [3.947, 5.738, 8.805], [5.308, 9.598, 5.694], [4.627, 8.132, 5.342], [0.841, 7.464, 6.445], [4.285, 0.281, 5.276], [8.431, 1.329, 9.914], [5.655, 2.095, 12.109], [1.172, 0.887, 11.673], [9.212, 5.243, 11.113], [4.343, 5.45, 5.59], [10.395, 6.695, 9.093], [5.044, 6.085, 11.661], [6.353, 3.014, 9.736], [0.886, 7.013, 13.02], [2.571, 5.166, 9.676], [1.914, 8.918, 11.685], [8.54, 9.046, 11.663], [1.712, 0.873, 5.211], [8.087, 6.331, 15.379], [4.844, 0.102, 13.578], [3.444, 3.229, 20.598], [6.061, 8.616, 17.51], [2.302, 3.294, 16.682], [8.644, 8.475, 22.552], [9.442, 0.206, 14.311], [9.941, 3.224, 22.18], [2.03, 8.477, 21.08], [4.693, 3.225, 22.182], [6.165, 10.225, 20.79], [6.49, 1.456, 17.238], [4.903, 2.992, 16.988], [8.693, 6.724, 20.594], [9.104, 10.279, 18.323], [8.644, 1.477, 22.552], [9.941, 6.724, 22.18], [9.942, 10.224, 22.181], [7.278, 1.474, 21.077], [0.875, 4.903, 16.642], [7.648, 1.448, 18.95], [3.361, 3.4, 18.509], [4.636, 4.965, 18.656], [8.693, 10.223, 20.595], [3.395, 8.477, 22.556], [6.162, 4.848, 17.266], [3.009, 0.818, 15.841], [3.395, 4.981, 22.556], [2.029, 4.978, 21.081], [3.58, 6.804, 18.386], [10.066, 8.369, 18.058], [0.585, 4.975, 22.602], [3.395, 1.478, 22.555], [8.644, 4.976, 22.553], [0.916, 6.726, 20.791], [7.465, 9.746, 13.984], [8.695, 3.225, 20.594], [5.838, 8.474, 22.6], [2.547, 1.55, 18.9], [6.166, 3.224, 20.792], [2.117, 4.89, 18.864], [4.692, 10.224, 22.181], [0.89, 1.469, 16.6], [7.531, 8.424, 18.991], [5.837, 1.474, 22.603], [7.429, 5.176, 18.855], [0.915, 3.225, 20.793], [0.916, 10.227, 20.792], [7.279, 4.974, 21.077], [6.486, 1.303, 15.238], [2.028, 1.476, 21.081], [8.836, 6.809, 18.518], [2.158, 8.351, 19.058], [7.278, 8.475, 21.077], [3.261, 10.138, 18.491], [5.209, 6.763, 17.091], [7.816, 7.217, 16.757], [3.444, 10.226, 20.597], [4.692, 6.724, 22.18], [6.165, 6.724, 20.79], [3.444, 6.728, 20.596], [10.266, 3.19, 16.768], [10.161, 1.503, 18.55], [0.586, 8.475, 22.604], [0.126, 9.35, 13.762], [7.479, 10.136, 17.117], [9.054, 3.233, 18.428], [4.696, 8.446, 18.946], [9.682, 0.359, 16.277], [0.586, 1.474, 22.604], [7.51, 3.24, 17.173], [5.837, 4.974, 22.602], [5.05, 0.247, 17.882], [1.278, 10.196, 17.531], [1.305, 8.404, 17.477], [10.424, 5.769, 13.813], [8.066, 0.447, 11.408], [7.296, 8.153, 12.843], [3.157, 8.758, 16.882], [9.968, 5.171, 18.249], [3.51, 9.608, 15.368], [9.119, 1.369, 12.67], [1.734, 6.704, 17.065], [6.929, 5.235, 15.447], [8.249, 7.146, 14.014], [3.676, 2.519, 15.512], [2.699, 4.562, 13.234], [3.782, 3.318, 13.971], [2.606, 8.78, 14.205], [8.244, 6.609, 10.982], [0.468, 2.198, 12.624], [6.368, 10.265, 11.507], [1.372, 4.818, 14.57], [0.469, 1.677, 14.456]]}, "run_times": ["melt and quench of 2 cells with the learned potential PET-MAD, 64 runs (164 atoms): 2,758 to 4,999 s each on 4 vCPUs (AMD EPYC, Intel Xeon).", "r²SCAN relaxation, 128 runs (164 atoms): 114 to 558 s each on 16 vCPUs (AMD EPYC, Intel Xeon).", "HSE06 single point, 4 runs (164 atoms): 427 to 525 s each on 16 vCPUs (AMD EPYC)."]}